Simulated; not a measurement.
{"subject": "A step of wet etching: the Si–O bond of Si(CH₃)(OH)₂–OSiH₃, attacked in water by OH⁻, with 2 further water molecules", "context": "The cluster is a free molecule that stands for one site of a low-k organosilicate, with no lattice to hold it. The etchant is met in TMAH, KOH and ammonia baths. Clusters and etchants are crossed systematically, so this needn't be a workable etch, and one step's rate isn't a film's etch rate.", "cluster_smiles": "C[Si:1](O)(O)[O:2][SiH3]", "etchant_smiles": "[OH-:3]", "numbered_atoms": "1 is the centre, 2 leaves it, and 3 or an atom like it attacks. Protons on N, O, S and halogens are free to move, so the names are of the starting forms.", "total_charge": -1, "method": {"search": "A learned potential (OrbMol-v2), with a correction for the solvent that we fitted to DFT, searched at random for the complexes, intermediates and saddles, with protons passing directly or by way of the other molecules. It kept only paths on which the named etchant breaks the named bond, though a water may bind the centre too, and which leave the cluster's other bonds whole. So an attack by another of the molecules, on another bond or on a capping group may be faster. Most of that search ran on a quicker network that we taught to copy the potential, which then refined the lowest. All structures are closed shells, so no path by way of radicals, or of the solid's own electrons and holes, was searched.", "structures_and_vibrations": "B3LYP-D4 in PySCF, in a C-PCM continuum of water with SMD's radii (but at least 2 Å for metals), then converged the lowest candidates, followed each saddle downhill to both its ends by relaxations in short steps, and gave the vibrations, by differences of its forces. Its basis is def2-SVP on H to F, and def2-TZVP on heavier atoms without the main groups' f functions, with diffuse functions on N, chalcogens and halogens. Every structure, vibration and energy here is from DFT or beyond. ", "energies": "Final energies are single points by PySCF, in the def2-TZVPD basis with density fitting, in SMD's continuum of water at 25 °C, with SMD18's radii for Br and I and at least 2 Å for each metal. Elements past Kr have def2's scalar-relativistic core potentials, and there is no other relativity, no spin–orbit coupling and no counterpoise correction. The second continuum is C-PCM, with 1.2 times the van der Waals radii (1.32 Å for H, and at least 2.4 Å for metals) and no surface tensions. The values in a vacuum are on the same structures. There most ions with two or more negative charges don't bind their last electrons, which only the basis holds in. CCSD(T) is a composite estimate of its basis limit in a vacuum, with ωB97M-V's solvation energy added: Hartree–Fock in quadruple zeta, MP2's correlation extrapolated from triple and quadruple zeta (both by PySCF), and Psi4's DLPNO-CCSD(T) less its local MP2 in triple zeta, with its normal cut-offs, but for a tight one on pairs and looser ones on triples. The bases are jun-cc-pV(n+d)Z for H, B to F and Al to Cl, cc-pwCVnZ for the d block, and aug-cc-pwCVnZ less its highest diffuse shell for the heavier p block, with core potentials from Cu on. The d block's outer cores and the heavier p block's d shells are correlated, and other cores are frozen. On 14 small reactions of ours, the local approximation was 0.014 eV (0.6% of their mean size) from canonical CCSD(T) on average, and at most 0.04 eV (3%), and bound every complex a little too weakly.", "charges_and_bond_orders": "Charges, Wiberg's bond orders (both in intrinsic atomic orbitals) and frontier levels are ωB97M-V's in SMD. Atoms are numbered by their lines in that point's own structure, and angles are in degrees.", "free_energies": "A free energy adds to each method's energy the zero-point and thermal terms of a rigid rotor and harmonic oscillator, with Grimme's free-rotor entropy for soft modes, at 1 mol/L. Each state is the lowest arrangement that was found for it, with no symmetry number or entropy of conformers, so values are for one bond. Changes of conformer and of hydrogen bonds, the moves of protons away from an intermediate's centre or within the reactants' and products' complexes, and a metal's uptake of water are all taken to be fast.", "barriers_and_rates": "The barrier is the largest rise in free energy along the path, from the separate reactants, their complex, or any intermediate that is reached before that rise's top. B3LYP-D4, with estimated thermal terms, judges which minima off the path are so reached. But where such a minimum seemed deep enough to raise the barrier, and its way in lay within about 30 kJ/mol of that top, ωB97M-V at 25 °C settles it for all methods. Every method's barrier is along the path that is lowest by ωB97M-V, which needn't be its own lowest. Rates are Eyring's, with no tunnelling or recrossing. The continuum is that of pure water at 25 °C at every temperature, which is a rough stand-in for a hot or concentrated bath, and its own entropy is counted in the energy. Bringing molecules together costs a gas's entropy here, so a barrier from the separate reactants probably grows too fast with temperature, by roughly 15 kJ/mol in 100 K, and these rates give no reliable activation energy."}, "known_errors": "These calculations missed their check against measurements, in every method. On 31 measured rates of molecules in water, ωB97M-V's barriers are 13 kJ/mol (17%) off on average, which is over a hundredfold in rate. It orders 49 of 53 clearly different pairs of molecules' rates rightly, but its differences are about as far off as the measured ones are large. Against 19 etch rates of Si, Ge and their compounds, each taken as one site's barrier, it's 27 kJ/mol (30%) off, and orders only 16 of 21 clear pairs rightly, so it doesn't predict selectivities. Its 22 activation energies are 30 kJ/mol (51%) too low on average. No molecule tested an oxidation, fluoride's attack on Si, or any bond of Si or Ge but Si–O, and nothing tested HfO₂, ZrO₂, a low-k film or any III–V compound but AlN. For Si–O bonds, ωB97M-V's barriers are 13 kJ/mol (19%) too high on average for four methylsiloxanes with H₃O⁺ and OH⁻, but 30 (30%) too low against six etch rates of silica. Water's own path also runs in such a bath, so a barrier above water's doesn't mean that this etchant slows the step. In our own tests, three new searches in place of the one, with an earlier and less thorough way of following them up, moved 102 barriers by 4 kJ/mol (6%) on average, 13 of them by over 10, and by at most 26. Converging and vibrating the structures again in a triple-zeta basis on every atom moved 21 smaller cases' barriers by 1.2 kJ/mol (1.4%) on average, and by at most 4. The forces leave out the grid's response. Adding it, on a finer grid, moved 34 structures' free energies by 0.3 kJ/mol on average (0.4% of a typical barrier), and by at most 3.", "separate_reactants": {"about": "The zero of every level is the cluster alone at 1 mol/L, and the etchant together with its waters at 1 mol/L, each in the continuum.", "cluster": {"centre": "Si2", "centre's_charge": 1.86, "centre's_neighbours": [{"atoms": "Si2–O5", "group": "O(Si), which leaves", "length_ang": 1.635, "bond_order": 0.72, "charge": -1.02, "hydrogen_bonds_accepted": 0}, {"atoms": "Si2–C1", "group": "CH₃", "length_ang": 1.839, "bond_order": 0.8, "charge": -0.94, "angle_from_the_leaving_atom": 112}, {"atoms": "Si2–O3", "group": "OH", "length_ang": 1.648, "bond_order": 0.75, "charge": -0.91, "hydrogen_bonds_accepted": 0, "angle_from_the_leaving_atom": 110}, {"atoms": "Si2–O4", "group": "OH", "length_ang": 1.653, "bond_order": 0.74, "charge": -0.92, "hydrogen_bonds_accepted": 0, "angle_from_the_leaving_atom": 104}], "highest_filled_eV": -10.98, "lowest_empty_eV": 0.73}, "etchant_with_its_waters": {"molecules": "OH⁻ + 2 H₂O", "highest_filled_eV": -9.597}}, "mechanism": "associative: the centre takes a new group, and the bond breaks afterwards", "lowest_path_found": [{"point": "the reactants' complex", "molecules": "Si₂CH₇O₃⁻ + 3 H₂O", "free_energy_at_25_C_kJ_per_mol": {"ωB97M-V": -16.5, "PBE0-D3(BJ)": -18.7, "r²SCAN-D4": -20.8, "LC-ωPBE-D3(BJ)": -13.2, "CCSD(T)": -17.1, "ωB97M-V in C-PCM": -21.5}, "energy_without_thermal_terms_by_ωB97M-V_kJ_per_mol": -79.8, "centre": "Si2", "centre's_charge": 1.77, "centre's_neighbours": [{"atoms": "Si2–O5", "group": "O(Si), which leaves", "length_ang": 1.68, "bond_order": 0.64, "charge": -1.03, "hydrogen_bonds_accepted": 0}, {"atoms": "Si2–C1", "group": "CH₃", "length_ang": 1.856, "bond_order": 0.78, "charge": -0.94, "angle_from_the_leaving_atom": 106}, {"atoms": "Si2–O3", "group": "OH", "length_ang": 1.666, "bond_order": 0.72, "charge": -0.95, "hydrogen_bonds_accepted": 0, "angle_from_the_leaving_atom": 106}, {"atoms": "Si2–O4", "group": "O", "length_ang": 1.598, "bond_order": 0.95, "charge": -1.08, "hydrogen_bonds_accepted": 2, "angle_from_the_leaving_atom": 110}]}, {"point": "saddle 1", "what": "Between the two ends of its descents, Si2–O8 forms.", "unstable_mode_per_cm": "162i", "that_mode_mostly_changes": ["Si2–O8"], "free_energy_at_25_C_kJ_per_mol": {"ωB97M-V": 38.0, "PBE0-D3(BJ)": 41.5, "r²SCAN-D4": 33.3, "LC-ωPBE-D3(BJ)": 45.7, "CCSD(T)": 41.4, "ωB97M-V in C-PCM": 26.3}, "energy_without_thermal_terms_by_ωB97M-V_kJ_per_mol": -27.6, "centre": "Si2", "centre's_charge": 1.78, "centre's_neighbours": [{"atoms": "Si2–O5", "group": "O(Si), which leaves", "length_ang": 1.705, "bond_order": 0.61, "charge": -1.04, "hydrogen_bonds_accepted": 0}, {"atoms": "Si2–C1", "group": "CH₃", "length_ang": 1.866, "bond_order": 0.78, "charge": -0.93, "angle_from_the_leaving_atom": 100}, {"atoms": "Si2–O3", "group": "OH", "length_ang": 1.664, "bond_order": 0.74, "charge": -0.93, "hydrogen_bonds_accepted": 0, "angle_from_the_leaving_atom": 96}, {"atoms": "Si2–O4", "group": "OH", "length_ang": 1.665, "bond_order": 0.73, "charge": -0.92, "hydrogen_bonds_accepted": 0, "angle_from_the_leaving_atom": 96}, {"atoms": "Si2–O8", "group": "OH", "length_ang": 2.355, "bond_order": 0.22, "charge": -0.9, "hydrogen_bonds_accepted": 2, "angle_from_the_leaving_atom": 178}]}, {"point": "intermediate 1", "what": "an adduct", "molecules": "Si₂CH₉O₄⁻ + 2 H₂O", "free_energy_at_25_C_kJ_per_mol": {"ωB97M-V": 16.3, "PBE0-D3(BJ)": 22.2, "r²SCAN-D4": 17.8, "LC-ωPBE-D3(BJ)": 22.8, "CCSD(T)": 16.1, "ωB97M-V in C-PCM": 8.1}, "energy_without_thermal_terms_by_ωB97M-V_kJ_per_mol": -56.7, "centre": "Si2", "centre's_charge": 1.77, "centre's_neighbours": [{"atoms": "Si2–O5", "group": "O(Si), which leaves", "length_ang": 1.832, "bond_order": 0.49, "charge": -1.05, "hydrogen_bonds_accepted": 0}, {"atoms": "Si2–C1", "group": "CH₃", "length_ang": 1.884, "bond_order": 0.74, "charge": -0.93, "angle_from_the_leaving_atom": 93}, {"atoms": "Si2–O3", "group": "OH", "length_ang": 1.701, "bond_order": 0.69, "charge": -0.93, "hydrogen_bonds_accepted": 0, "angle_from_the_leaving_atom": 89}, {"atoms": "Si2–O4", "group": "OH", "length_ang": 1.712, "bond_order": 0.65, "charge": -0.9, "hydrogen_bonds_accepted": 1, "angle_from_the_leaving_atom": 88}, {"atoms": "Si2–O7", "group": "OH", "length_ang": 1.788, "bond_order": 0.53, "charge": -0.91, "hydrogen_bonds_accepted": 1, "angle_from_the_leaving_atom": 175}], "imaginary_modes_counted_as_real_per_cm": ["26i"]}, {"point": "saddle 2", "what": "Between the two ends of its descents, Si2–O5 breaks.", "unstable_mode_per_cm": "154i", "that_mode_mostly_changes": ["Si2–O5"], "free_energy_at_25_C_kJ_per_mol": {"ωB97M-V": 26.1, "PBE0-D3(BJ)": 32.3, "r²SCAN-D4": 27.0, "LC-ωPBE-D3(BJ)": 34.1, "CCSD(T)": 27.6, "ωB97M-V in C-PCM": 19.6}, "energy_without_thermal_terms_by_ωB97M-V_kJ_per_mol": -45.7, "centre": "Si2", "centre's_charge": 1.78, "centre's_neighbours": [{"atoms": "Si2–O5", "group": "O(Si), which leaves", "length_ang": 2.216, "bond_order": 0.26, "charge": -1.05, "hydrogen_bonds_accepted": 1}, {"atoms": "Si2–C1", "group": "CH₃", "length_ang": 1.864, "bond_order": 0.78, "charge": -0.92, "angle_from_the_leaving_atom": 88}, {"atoms": "Si2–O3", "group": "OH", "length_ang": 1.683, "bond_order": 0.69, "charge": -0.9, "hydrogen_bonds_accepted": 1, "angle_from_the_leaving_atom": 80}, {"atoms": "Si2–O4", "group": "OH", "length_ang": 1.708, "bond_order": 0.65, "charge": -0.95, "hydrogen_bonds_accepted": 0, "angle_from_the_leaving_atom": 174}, {"atoms": "Si2–O7", "group": "OH", "length_ang": 1.675, "bond_order": 0.71, "charge": -0.92, "hydrogen_bonds_accepted": 0, "angle_from_the_leaving_atom": 81}]}, {"point": "the products' complex", "molecules": "SiCH₆O₃ + SiH₃O⁻ + 2 H₂O", "free_energy_at_25_C_kJ_per_mol": {"ωB97M-V": -23.2, "PBE0-D3(BJ)": -28.1, "r²SCAN-D4": -33.1, "LC-ωPBE-D3(BJ)": -18.5, "CCSD(T)": -23.0, "ωB97M-V in C-PCM": -35.1}, "energy_without_thermal_terms_by_ωB97M-V_kJ_per_mol": -90.5, "centre": "Si2", "centre's_charge": 1.81, "centre's_neighbours": [{"atoms": "Si2–O5", "group": "O(Si), which leaves", "length_ang": 3.56, "bond_order": 0, "charge": -1.03, "hydrogen_bonds_accepted": 3}, {"atoms": "Si2–C1", "group": "CH₃", "length_ang": 1.845, "bond_order": 0.81, "charge": -0.93}, {"atoms": "Si2–O3", "group": "OH", "length_ang": 1.646, "bond_order": 0.77, "charge": -0.96, "hydrogen_bonds_accepted": 0}, {"atoms": "Si2–O4", "group": "OH", "length_ang": 1.654, "bond_order": 0.74, "charge": -0.95, "hydrogen_bonds_accepted": 0}, {"atoms": "Si2–O7", "group": "OH", "length_ang": 1.655, "bond_order": 0.74, "charge": -0.95, "hydrogen_bonds_accepted": 0}]}], "barrier": {"at_25_C_kJ_per_mol": {"ωB97M-V": 54.5, "PBE0-D3(BJ)": 60.1, "r²SCAN-D4": 54.1, "LC-ωPBE-D3(BJ)": 58.9, "CCSD(T)": 58.5, "ωB97M-V in C-PCM": 47.9}, "range_over_the_methods_kJ_per_mol": 12.2, "that_range_as_percent_of_ωB97M-V's_barrier": 22, "by_ωB97M-V_it_runs": "from the reactants' complex to saddle 1", "its_parts_by_ωB97M-V_kJ_per_mol": {"energy_in_a_vacuum": 25.3, "the_continuum": 26.8, "zero_point_energy": -1.6, "thermal_enthalpy": -3.4, "minus_T_times_entropy": 7.4}, "the_same_rise_by_the_structures'_B3LYP-D4_kJ_per_mol": 68.7}, "rates": [{"celsius": 25, "barrier_by_ωB97M-V_kJ_per_mol": 54.5, "log10_of_the_rate_per_second_with_1_mol_per_L_of_etchant": {"ωB97M-V": 3.2, "PBE0-D3(BJ)": 2.3, "r²SCAN-D4": 3.3, "LC-ωPBE-D3(BJ)": 2.5, "CCSD(T)": 2.5, "ωB97M-V in C-PCM": 4.4}, "log10_of_the_dilute_rate_constant_from_the_separate_reactants_by_ωB97M-V_L_per_mol_s": 6.1}, {"celsius": 80, "barrier_by_ωB97M-V_kJ_per_mol": 55.7, "log10_of_the_rate_per_second_with_1_mol_per_L_of_etchant": {"ωB97M-V": 4.6, "PBE0-D3(BJ)": 3.8, "r²SCAN-D4": 4.7, "LC-ωPBE-D3(BJ)": 4.0, "CCSD(T)": 4.0, "ωB97M-V in C-PCM": 5.6}}], "net_reaction": {"about": "That bond's reaction with the neutral reagent, between separate molecules in the continuum with no explicit water, each at 1 mol/L but for water, which is pure. Against eight measured equilibria, ωB97M-V's net reactions are 28 kJ/mol (109%) too favourable for the four in which HF replaces a borate's OH, and 6 (47%) off on average for the rest.", "smiles": "C[Si](O)(O)O[SiH3] + O >> C[Si](O)(O)O + O[SiH3]", "free_energy_at_25_C_kJ_per_mol": {"ωB97M-V": 4.8, "PBE0-D3(BJ)": 5.0, "r²SCAN-D4": 4.0, "LC-ωPBE-D3(BJ)": 6.6, "CCSD(T)": 6.9, "ωB97M-V in C-PCM": 5.6}, "energy_without_thermal_terms_by_ωB97M-V_kJ_per_mol": 19.6}, "starts_in_the_search": 10108, "series": ["Si–OSiH₃, with OH or CH₃ on the centre, in which what changes is the number of CH₃ groups on the centre", "Si(OH)₂R–OSiH₃, in which what changes is the group R on the centre", "Si(CH₃)(OH)₂–OSiH₃ with each etchant"], "structures_ang": {"the separate cluster": ["C -0.397 -0.706 -1.971", "Si 0.187 -0.639 -0.228", "O 1.637 -1.423 -0.179", "O -0.876 -1.294 0.856", "O 0.368 0.902 0.288", "Si 0.000 2.008 1.450", "H -0.552 -1.749 -2.290", "H -1.351 -0.166 -2.078", "H 0.341 -0.245 -2.646", "H 2.095 -1.509 0.671", "H -1.137 -2.221 0.750", "H 0.542 1.575 2.761", "H 0.614 3.298 1.059", "H -1.471 2.168 1.558"], "the reactants' complex": ["C -0.781 -2.238 1.760", "Si -0.114 -1.076 0.474", "O 0.678 -2.031 -0.637", "O 0.796 0.113 1.031", "O -1.446 -0.442 -0.330", "Si -1.921 0.956 -1.037", "O -0.297 1.896 2.625", "O 1.942 -0.450 -2.543", "O 2.020 1.571 -0.728", "H -1.422 -3.012 1.308", "H 0.039 -2.744 2.294", "H -1.382 -1.689 2.503", "H 1.159 -1.544 -1.348", "H 2.030 0.348 -1.957", "H -1.833 2.099 -0.091", "H -1.086 1.269 -2.226", "H -3.332 0.803 -1.471", "H 0.107 1.206 2.010", "H -0.958 2.346 2.079", "H 2.851 -0.718 -2.744", "H 1.427 2.301 -0.958", "H 1.525 1.034 -0.016"], "saddle 1": ["C -0.319 1.510 -1.610", "Si 0.072 -0.061 -0.683", "O -1.166 -1.109 -0.311", "O 1.421 -0.138 0.290", "O 0.721 -0.996 -1.953", "Si 1.732 -2.270 -2.070", "O -2.858 -0.179 1.825", "O -0.801 1.164 1.128", "O 1.145 1.284 2.772", "H -0.080 1.405 -2.680", "H -1.385 1.771 -1.519", "H 0.263 2.356 -1.210", "H 1.385 0.315 1.155", "H -1.771 -0.850 0.411", "H 1.471 -3.293 -1.020", "H 1.540 -2.907 -3.398", "H 3.156 -1.855 -1.960", "H -2.061 0.443 1.647", "H -2.654 -0.627 2.659", "H -1.050 2.043 0.812", "H 0.291 1.303 2.203", "H 0.949 0.689 3.511"], "intermediate 1": ["C -0.343 -0.804 -1.053", "Si -0.087 0.839 -0.166", "O -0.325 2.324 -0.960", "O 0.418 0.868 1.470", "O 1.683 0.914 -0.634", "Si 2.729 0.218 -1.650", "O -1.790 0.881 0.376", "O -0.464 -1.341 2.916", "O -2.913 -1.243 1.519", "H 0.324 -1.573 -0.628", "H -1.374 -1.179 -0.995", "H -0.079 -0.710 -2.120", "H 0.503 2.640 -1.348", "H 1.385 0.903 1.519", "H 2.278 0.274 -3.072", "H 2.978 -1.219 -1.334", "H 4.043 0.917 -1.577", "H -2.005 1.665 0.901", "H -1.348 -1.451 2.504", "H -0.104 -0.554 2.445", "H -2.513 -0.449 1.054", "H -2.994 -1.919 0.831"], "saddle 2": ["C -1.928 0.055 -1.550", "Si -1.219 -0.511 0.078", "O -0.098 -1.767 0.069", "O -2.541 -1.443 0.625", "O 0.615 0.623 -0.434", "Si 1.071 1.483 -1.718", "O -1.189 0.547 1.376", "O 1.264 -1.913 2.594", "O 2.350 0.452 1.566", "H -2.948 -0.333 -1.694", "H -1.970 1.154 -1.602", "H -1.309 -0.292 -2.392", "H 0.745 -1.421 -0.268", "H -2.428 -1.837 1.502", "H 0.193 2.665 -1.984", "H 2.454 2.022 -1.540", "H 1.090 0.691 -2.987", "H -0.452 1.169 1.270", "H 1.704 -1.066 2.350", "H 0.682 -2.066 1.823", "H 1.702 0.547 0.803", "H 2.210 1.239 2.113"], "the products' complex": ["C 1.867 -0.098 -3.125", "Si 0.715 0.125 -1.702", "O 1.281 -0.669 -0.377", "O 0.593 1.743 -1.375", "O -0.318 -0.376 1.668", "Si -0.109 -1.022 3.131", "O -0.763 -0.480 -2.131", "O -0.382 2.189 1.130", "O -2.336 -0.854 0.064", "H 1.967 -1.164 -3.384", "H 1.497 0.437 -4.015", "H 2.868 0.294 -2.884", "H 0.710 -0.602 0.455", "H 0.220 1.987 -0.489", "H 0.139 0.011 4.184", "H -1.298 -1.808 3.587", "H 1.057 -1.959 3.181", "H -1.409 -0.618 -1.390", "H -1.311 2.464 1.126", "H -0.394 1.221 1.413", "H -1.614 -0.679 0.745", "H -2.980 -0.141 0.187"]}, "run_times": ["search by a learned potential (OrbMol-v2) plus a model of solvation, 4 runs (8 to 22 atoms): 84 to 2,710 s each on 16 vCPUs (AMD EPYC, Intel Xeon).", "convergence of saddles, with the descents to their ends, by B3LYP-D4 in C-PCM water, in PySCF, 2 runs (22 atoms): 389 to 825 s each on 8 vCPUs (AMD EPYC).", "relaxation of the lowest candidates by B3LYP-D4 in C-PCM water, in PySCF, 3 runs (22 atoms): 168 to 296 s each on 8 vCPUs (AMD EPYC).", "vibrations by B3LYP-D4 in C-PCM water, in PySCF, 5 runs (22 atoms): 417 to 675 s each on 16 vCPUs (AMD EPYC, Intel Xeon).", "relaxation of the lowest candidates by B3LYP-D4 in C-PCM water, in PySCF, 5 runs (3 to 14 atoms): 17 to 193 s each on 4 vCPUs (AMD EPYC).", "vibrations by B3LYP-D4 in C-PCM water, in PySCF, 5 runs (3 to 14 atoms): 7 to 393 s each on 4 vCPUs (AMD EPYC).", "search by a learned potential (OrbMol-v2) plus a model of solvation, 2 runs (3 to 6 atoms): 10 to 18 s each on 4 vCPUs (AMD EPYC).", "def2-TZVPD single points in PySCF, in four functionals in SMD water, and in ωB97M-V also in C-PCM and a vacuum, 10 runs (3 to 22 atoms): 18 to 804 s each on 4 vCPUs (AMD EPYC, Intel Xeon)."]}